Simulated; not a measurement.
{"material": "amorphous In₅₅Sn₄₅ oxide", "family": "amorphous oxide semiconductors", "design": {"base": "Sn", "second": "In", "second_percent": 55, "third": null, "third_percent": 0, "fourth": null, "fourth_percent": 0}, "nominal_atomic_percent": {"In": 20.18, "O": 63.3, "Sn": 16.51}, "method": "One cell of this glass, which learned potentials quenched from the melt and DFT then relaxed. One cell's values scatter about the glass's. Springs kept the hot anions from pairing. So fast a quench leaves more disorder than a real glass has, and the composition may really crystallise or unmix. VASP then calculated the cells in r²SCAN+rVV10 at one k-point, without spin. A cell counts as relaxed if no force is over 0.15 eV/Å. A learned potential proposes how the ions follow a strain or a field, and directions in which it slides are pinned. That can leave one cell's modulus a fifth too high. The moduli are Voigt's averages, an upper bound. Neighbours are counted within 1.32 times the cation's usual distance to its three nearest anions, and their means are over the cations. The mean bond length averages each kind of bond's median. The formation energy is from the elements' crystals and molecules, whose runs had their own cutoff and k-meshes, with no correction. The electrons' responses are plain r²SCAN's. The spectrum is of independent electrons on a finer mesh, with the empty bands raised by HSE06's shift. Tauc's line is fitted where α is 30,000 to 200,000 per cm, and no gap is given where it ends well below the cells' lowest transitions. The index is at 633 nm, from ε∞ in a finite field, with that spectrum's dispersion.", "check_against_measurements": {"summary": "Against measurements on dense films and bulk glasses of oxides and oxynitrides, this method's mean error, and its root-mean-square error in a change, were: density 1% low and 5% (45 cases); Young's modulus 18% low and 21% (29 cases); index 1% high and 3% (34 cases); dielectric constant κ 3% low and 37% (76 cases); Tauc gap 13% low and 23% (31 cases, and 1 with no value). Over amorphous materials of all sorts, they were 1% high and 2% for 50 bond lengths, and 1% high and 13% for 53 coordination numbers. No formation energy or thermal conductivity was compared.", "properties": {"density": {"bar": "met", "least_change_taken_as_resolved": "12%"}, "Young's modulus": {"bar": "missed, with an error in a change of 21% (23% among films), against a bar of 11% and 64% for predicting no change", "least_change_taken_as_resolved": "26%"}, "refractive index": {"bar": "missed, with an error in a change of 4.1% among films, against a bar of 3.5% and 19% for predicting no change", "least_change_taken_as_resolved": "7%"}, "dielectric constant κ": {"bar": "missed, with an error in a change of 37% (45% among films), against a bar of 15% and 90% for predicting no change", "least_change_taken_as_resolved": "57%"}, "mean bond length": {"bar": "missed, with an error in a change of 2.7% among films, against a bar of 2% and 22% for predicting no change", "least_change_taken_as_resolved": "4%"}, "mean coordination number": {"bar": "missed, with an error in a change of 13% (15% among films), against a bar of 10% and 69% for predicting no change", "least_change_taken_as_resolved": "17%"}}}, "atoms_in_the_cell": {"In": 20, "O": 64, "Sn": 17}, "density_g_per_cm3": 6.792, "youngs_modulus_gpa": 129.5, "mean_coordination": 5.838, "mean_bond_length_angstrom": 2.124, "formation_energy_ev_per_atom": -1.785, "static_dielectric_constant": 16.225, "bulk_modulus_gpa": 125.352, "shear_modulus_gpa": 48.764, "hse06_gap_between_levels_at_gamma_ev": 2.103, "failures": [], "structure_from_the_learned_potential": {"cubic_cell_side_angstrom": 10.943, "positions_angstrom": {"In": [[3.928, 3.459, 6.66], [1.942, 3.88, 3.652], [8.45, 8.427, 10.456], [10.896, 7.403, 1.956], [1.516, 7.196, 4.982], [9.081, 6.858, 7.561], [5.008, 9.136, 5.12], [6.737, 5.06, 6.469], [6.078, 5.886, 9.643], [0.019, 10.274, 10.556], [10.376, 2.527, 1.474], [2.923, 9.078, 2.649], [2.272, 10.206, 7.381], [1.326, 2.378, 9.324], [0.297, 10.603, 4.158], [7.844, 5.23, 1.826], [9.426, 2.676, 7.194], [4.583, 5.778, 3.82], [5.7, 0.465, 1.729], [3.277, 8.886, 10.582]], "O": [[4.824, 5.214, 7.724], [8.678, 1.226, 0.709], [5.061, 2.195, 7.894], [7.654, 5.373, 8.289], [0.568, 10.697, 6.139], [3.505, 4.658, 2.478], [9.134, 10.094, 9.416], [4.109, 1.821, 2.389], [9.269, 9.781, 3.899], [0.689, 1.257, 0.09], [5.492, 1.637, 5.165], [10.729, 3.659, 5.594], [2.169, 0.181, 3.222], [3.258, 2.434, 10.862], [0.781, 5.622, 3.572], [5.839, 2.01, 0.116], [3.904, 9.564, 8.716], [2.106, 3.432, 7.706], [6.282, 3.637, 2.415], [3.53, 10.535, 5.739], [1.407, 2.667, 2.133], [2.812, 2.608, 5.023], [9.772, 5.996, 0.969], [6.169, 0.093, 8.979], [7.454, 2.896, 6.191], [3.978, 7.096, 9.536], [6.255, 6.287, 2.807], [1.001, 8.559, 3.444], [6.351, 10.174, 6.475], [4.37, 8.233, 1.358], [4.151, 10.889, 0.317], [7.24, 1.093, 3.108], [5.26, 4.339, 5.136], [6.705, 8.697, 3.915], [9.376, 3.922, 2.681], [1.85, 9.928, 0.858], [7.816, 2.278, 8.595], [0.709, 9.681, 8.698], [2.258, 8.146, 6.655], [9.327, 6.933, 3.551], [9.832, 7.067, 9.455], [4.4, 4.944, 10.788], [1.837, 6.053, 8.472], [7.659, 6.901, 6.025], [2.671, 0.88, 8.744], [3.643, 7.623, 4.128], [9.822, 9.182, 1.089], [10.346, 0.833, 2.731], [7.24, 7.102, 0.596], [7.86, 4.665, 4.547], [10.703, 1.457, 8.278], [6.895, 7.916, 9.075], [7.077, 4.447, 10.933], [9.591, 3.417, 10.66], [8.69, 0.682, 6.622], [1.769, 7.227, 0.534], [7.09, 9.831, 1.308], [10.242, 4.526, 8.175], [1.121, 4.378, 10.481], [9.377, 8.767, 6.624], [2.586, 5.472, 5.856], [5.077, 7.819, 6.781], [4.645, 10.291, 3.283], [10.683, 6.29, 6.041]], "Sn": [[2.588, 5.754, 10.394], [3.488, 6.786, 7.49], [8.677, 10.807, 2.246], [6.236, 8.1, 2.016], [6.825, 2.86, 4.198], [0.912, 4.841, 6.997], [10.049, 10.481, 7.592], [4.465, 1.126, 9.569], [6.733, 1.174, 7.158], [2.381, 1.059, 1.272], [10.226, 5.213, 10.123], [8.443, 8.272, 4.855], [9.837, 5.06, 4.339], [5.788, 9.213, 8.137], [3.766, 0.981, 4.334], [4.65, 3.49, 1.2], [7.746, 2.583, 10.49]]}}, "structure_relaxed_by_dft": {"cubic_cell_side_angstrom": 10.929, "positions_angstrom": {"In": [[3.924, 3.449, 6.66], [1.931, 3.895, 3.67], [8.444, 8.418, 10.455], [10.885, 7.377, 1.962], [1.505, 7.204, 4.986], [9.011, 6.903, 7.575], [5.003, 9.12, 5.1], [6.722, 5.051, 6.47], [6.099, 5.885, 9.652], [0.008, 10.289, 10.552], [10.377, 2.529, 1.48], [2.907, 9.058, 2.636], [2.272, 10.194, 7.377], [1.328, 2.388, 9.315], [0.294, 10.581, 4.152], [7.829, 5.207, 1.833], [9.415, 2.679, 7.194], [4.582, 5.772, 3.822], [5.695, 0.459, 1.728], [3.254, 8.899, 10.548]], "O": [[4.821, 5.201, 7.727], [8.677, 1.198, 0.69], [5.052, 2.167, 7.873], [7.657, 5.351, 8.289], [0.577, 10.661, 6.133], [3.498, 4.655, 2.477], [9.121, 10.083, 9.402], [4.11, 1.821, 2.391], [9.248, 9.776, 3.896], [0.689, 1.276, 0.096], [5.495, 1.616, 5.147], [10.724, 3.665, 5.584], [2.166, 0.181, 3.222], [3.254, 2.437, 10.849], [0.774, 5.642, 3.556], [5.833, 1.998, 0.108], [3.92, 9.559, 8.688], [2.101, 3.427, 7.691], [6.268, 3.628, 2.416], [3.538, 10.52, 5.739], [1.416, 2.675, 2.15], [2.813, 2.604, 5.021], [9.717, 6.006, 0.966], [6.175, 0.078, 8.964], [7.442, 2.896, 6.184], [3.977, 7.105, 9.529], [6.246, 6.275, 2.786], [0.989, 8.554, 3.442], [6.369, 10.147, 6.448], [4.346, 8.215, 1.33], [4.148, 10.862, 0.313], [7.247, 1.101, 3.088], [5.249, 4.32, 5.128], [6.69, 8.682, 3.885], [9.378, 3.917, 2.686], [1.839, 9.923, 0.853], [7.798, 2.279, 8.581], [0.726, 9.656, 8.712], [2.262, 8.134, 6.661], [9.308, 6.935, 3.545], [9.827, 7.062, 9.448], [4.4, 4.942, 10.775], [1.845, 6.034, 8.471], [7.619, 6.895, 6.006], [2.67, 0.876, 8.744], [3.627, 7.612, 4.117], [9.807, 9.17, 1.098], [10.346, 0.827, 2.718], [7.167, 7.089, 0.53], [7.845, 4.667, 4.534], [10.695, 1.449, 8.273], [6.962, 7.899, 8.983], [7.067, 4.423, 10.927], [9.58, 3.406, 10.655], [8.687, 0.683, 6.611], [1.758, 7.22, 0.567], [7.083, 9.805, 1.292], [10.25, 4.482, 8.188], [1.116, 4.388, 10.497], [9.339, 8.778, 6.616], [2.577, 5.46, 5.838], [5.072, 7.798, 6.758], [4.637, 10.267, 3.268], [10.654, 6.296, 6.046]], "Sn": [[2.587, 5.761, 10.402], [3.492, 6.772, 7.486], [8.673, 10.783, 2.236], [6.205, 8.082, 1.987], [6.815, 2.856, 4.195], [0.902, 4.845, 6.994], [10.047, 10.469, 7.589], [4.47, 1.112, 9.556], [6.732, 1.163, 7.139], [2.374, 1.068, 1.282], [10.202, 5.206, 10.118], [8.417, 8.267, 4.843], [9.821, 5.067, 4.339], [5.801, 9.191, 8.109], [3.759, 0.978, 4.329], [4.641, 3.485, 1.198], [7.739, 2.564, 10.479]]}}, "run_times": ["melt and quench on the learned potential PET-MAD-S 1.6, 6 runs (98 to 101 atoms): 7,139 to 14,833 s each on 4 vCPUs (Intel Xeon).", "r²SCAN+rVV10 relaxation in VASP, 6 runs (98 to 101 atoms): 444 to 2,503 s each on 16 vCPUs (AMD EPYC, Intel Xeon).", "r²SCAN response to a field in VASP, 4 runs (98 to 101 atoms): 1,513 to 1,940 s each on 16 vCPUs (AMD EPYC, Intel Xeon).", "r²SCAN+rVV10 force constants in VASP, 4 runs (98 to 101 atoms): 874 to 1,874 s each on 16 vCPUs (AMD EPYC, Intel Xeon).", "r²SCAN+rVV10 elastic constants in VASP, 6 runs (98 to 101 atoms): 1,418 to 2,085 s each on 16 vCPUs (AMD EPYC, Intel Xeon).", "HSE06 levels in VASP, 4 runs (98 to 101 atoms): 258 to 324 s each on 16 vCPUs (AMD EPYC, Intel Xeon).", "r²SCAN optical spectrum in VASP, 4 runs (98 to 101 atoms): 1,224 to 2,205 s each on 16 vCPUs (AMD EPYC, Intel Xeon)."]}